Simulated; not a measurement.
{"formula": "Ca3TaAs3O", "space_group": "Pnma", "property": "refractive index and optical absorption", "method": {"name": "r²SCAN by independent particles, moved to HSE06's gap, without excitons, local fields, phonons or spin–orbit coupling", "program": "dft", "known_error": "In our tests on 54 crystals with direct gaps over 1.2 eV, it missed the refractive index measured below the gap by 3% on average, while Abbe numbers were about a quarter too high, and absorption near the edge was often only half the measured."}, "notes": ["The onsets share the error of HSE06's gap. In our tests on 150 semiconductors to which it gave 1 to 4 eV, HSE06 missed the measured gap by 0.3 eV on average, and was up to about 1 eV too narrow in ionic ones.", "Coordinates of k are in the reciprocal axes of the conventional cell.", "The remaining notes are on the crystal's structure and ground state.", "The gap in r²SCAN is typically 20 to 30% too narrow, by our tests."], "caution": "Some of these results are doubtful; see the notes after them.", "structure": {"cell": {"a": 6.108, "b": 10.306, "c": 12.439}, "sites": [["Ca", "4c", 0.233, 0.25, 0.127], ["Ca", "8d", 0.249, 0.5421, 0.3747], ["Ta", "4c", 0.1548, 0.25, 0.5506], ["As", "4c", 0.2395, 0.25, 0.3602], ["As", "8d", 0.2378, 0.5415, 0.1282], ["O", "4c", 0.3467, 0.25, 0.9442]], "relaxed_in": "r²SCAN", "starting_structure": "a guess, made by putting other elements into another crystal's structure, and relaxing or resizing it with learned potentials"}, "values": {"refractive_index_at_long_wavelengths": 2.78, "electronic_permittivity": 7.73, "refractive_index_at_589_nm": 3.48, "refractive_index_at_589_nm_by_polarisation": {"along a": 2.89, "along b": 3.67, "along c": 3.79}, "birefringence_at_long_wavelengths": 0.402, "birefringence_at_589_nm": 0.9, "abbe_number": null, "onset_of_direct_absorption_at_1_per_μm_eV": 2.03, "onset_above_band_gap_eV": 0.11, "onset_of_direct_absorption_at_10_per_μm_eV": 2.28, "direct_absorption_at_589_nm_per_μm": 2.2, "efficiency_of_an_ideal_solar_cell_0.5_μm_thick_by_direct_absorption_percent": 21.3}, "ground_state": {"method": "r²SCAN", "program": "dft", "energy_above_hull_meV_per_atom": 0, "magnetic_order": "none"}, "notes_on_the_results": {"notes": ["Every transition is moved up by 0.32 eV, which makes the least direct gap 1.95 eV, as in HSE06. The band gap in HSE06 is 1.92 eV, and without phonons nothing is absorbed between the two.", "The transition across r²SCAN's least direct gap, at a point near k = (0, 0.32, 0.16), is weak: its Kane energy 2|p|²/m is 0.12 eV, as a mean over polarisations (0.00 along a, 0.07 along b and 0.30 along c). The first transition at that point whose mean Kane energy is 1 eV or more lies 0.51 eV higher.", "Some polarisation reaches 1 per μm at 1.97 eV, and at 2.14 eV all of them do, a spread of 0.17 eV. By axis, it is first reached at 2.04 eV along a, 2.14 eV along b and 1.97 eV along c.", "Up to 9 eV, the mean ε₂, smoothed by 0.1 eV, has a peak of 9.8 at 3.5 eV.", "Light of 589 nm lies above the direct gap, so the index there is the real part of a complex one, which we haven't tested and which can change fast with the wavelength. The mean index rises by 0.6204 from 656 to 486 nm, for an Abbe number of 4.0, which doesn't count, since the crystal absorbs at or near those wavelengths.", "Sunlight (AM1.5G) offers 16.6 mA/cm² above the band gap of 1.92 eV, of which a film 500 nm thick on a mirror, with no reflection at its front, absorbs 14.3. With only the radiative loss of a perfect absorber with that gap, a film's efficiency would be 21.3%."]}, "run_times": {"this_property": ["HSE06 single point with band energies (32 atoms, 18 k-points, bands at 9 k-points): 60 s on 32 vCPUs (AMD EPYC).", "r²SCAN single point with independent-particle optics (32 atoms, 24 k-points, 12-point k-mesh for the optics, 411 bands, k·p interpolation between the k-points): 4.2 min on 4 vCPUs (AMD EPYC).", "r²SCAN single point with independent-particle optics (32 atoms, 24 k-points, 1 k-point for the optics, 135 empty bands): 94 s on 4 vCPUs (AMD EPYC).", "Together these used 55 vCPU-minutes."]}}